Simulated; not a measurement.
{"formula": "Cs3Rb2NpS6", "space_group": "C2/m", "property": "band gap", "method": {"name": "HSE06, without phonons or spin–orbit coupling, but for the values that name the coupling", "program": "dft", "known_error": "In our three tests on gaps that end in an empty f level, HSE06 without spin–orbit coupling lay 0 to 1.1 eV above the measured optical gap."}, "notes": ["The change that spin–orbit coupling makes to the gap is from HSE06 made self-consistent with it.", "Coordinates of k are in the reciprocal axes of the conventional cell."], "structure": {"cell": {"a": 7.962, "b": 13.475, "c": 7.959, "beta": 108.64}, "sites": [["Cs", "2a", 0, 0, 0], ["Cs", "4g", 0, 0.3161, 0], ["Rb", "4h", 0, 0.1629, 0.5], ["Np", "2d", 0, 0.5, 0.5], ["S", "4i", 0.3121, 0, 0.7009], ["S", "8j", 0.1937, 0.3684, 0.6893]], "relaxed_in": "r²SCAN+rVV10", "starting_structure": "a calculated one from the Alexandria database"}, "values": {"band_gap_eV": 1.88, "gap_type": "direct", "valence_top_at": "zone-boundary point k = (0, 1, 0.5)", "conduction_bottom_at": "zone-boundary point k = (0, 1, 0.5)", "least_direct_gap_eV": 1.88, "band_gap_with_spin_orbit_eV": 1.51, "gap_type_with_spin_orbit": "indirect, but nearly direct", "least_direct_gap_with_spin_orbit_eV": 1.53}, "ground_state": {"method": "r²SCAN+rVV10", "program": "dft", "energy_above_hull_meV_per_atom": 123, "band_gap_eV": 0.63, "band_gap_with_spin_orbit_eV": 0.47, "magnetic_order": "none"}, "notes_on_the_results": {"notes": ["The conduction bands are as low at the zone-boundary point k = (0, 0, 0.5), to within 0.01 eV.", "The coupling changes the ground state's gap by at most a third, and on average narrows its direct gaps by under a third of the least one, so the bands are taken not to be inverted by it."]}, "run_times": {"this_property": ["HSE06 single point with band energies, 3 runs (12 atoms): from 81 s (12 k-points, bands at 5 k-points) to 4.0 min (36 k-points, bands at 5 k-points) on 16 vCPUs, summing to 7.2 min.", "HSE06+SOC single point with band energies (12 atoms, 3×3×3 k-mesh, bands at 2 k-points): 8.9 min on 32 vCPUs (Intel Xeon).", "Together these used 6.7 vCPU-hours."]}}